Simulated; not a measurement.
{"formula": "BaAg2BiF8", "space_group": "Pmn2_1", "property": "magnetic ground state among collinear orders", "method": {"name": "r²SCAN", "program": "dft", "known_error": "On oxides and halides that come out as metals without a U in our tests, it told rightly whether a magnet has a net moment or is an antiferromagnet in 25 of 44, and gave moments to 32 of 38 that have no magnetic order. Its competing phases and elements may have used any of our builds. Put on one zero, their energies agreed within 0.13 meV per atom in nine of ten, but about one magnetic run in fifty ended in another state."}, "notes": ["The moments are spins alone, and a site's is that within a sphere whose radius is about 0.4 of its atom's shortest bond.", "A label such as Ag1 counts that element's sites, in the structure's order.", "The values with spin–orbit coupling rest on a further run, with no atom moved and the spins started along c. All the others leave it out.", "Without a U, r²SCAN can turn an insulating oxide or halide with moments into a metal.", "r²SCAN can give a metal moments that are too large, or that the real one lacks, and can choose the wrong order."], "caution": "Some of these results are doubtful; see the notes after them.", "structure": {"cell": {"a": 5.746, "b": 5.702, "c": 11.814}, "sites": [["Ag", "2a", 0, 0.2112, 0], ["Ag", "2a", 0, 0.7173, 0.2523], ["Ba", "2a", 0, 0.2937, 0.5006], ["Bi", "2a", 0, 0.7914, 0.7497], ["F", "4b", 0.2319, 0.9882, 0.8848], ["F", "4b", 0.2403, 0.5029, 0.8418], ["F", "4b", 0.2415, 0.6053, 0.6138], ["F", "4b", 0.2422, 0.0715, 0.6586]], "relaxed_in": "r²SCAN", "starting_structure": "a calculated one from the Alexandria database"}, "values": {"magnetic_order": "ferromagnetic", "kind_of_order_is_decided_in_this_method": true, "net_moment_μB_per_formula_unit": 1.0, "magnetisation_T": 0.06, "site_moments_μB": {"Ag1": 0.24, "Ag2": 0.4, "F2": 0.06, "F4": 0.06, "F3": 0.03}, "spin_polarisation_at_fermi_level_percent": -100, "whole_band_gap_of_the_insulating_spin_eV": 4.23, "with_spin_orbit": {"sizes_of_spin_moments_μB": {"Ag": {"from": 0.23, "to": 0.39}}, "net_spin_moment_μB_per_formula_unit": 0.98}, "without_it_on_the_same_k_points": {"sizes_of_spin_moments_μB": {"Ag": {"from": 0.24, "to": 0.4}}, "net_spin_moment_μB_per_formula_unit": 1.0}, "list_of_orders_from_another_structure_or_filling": [{"order": "parallel spins", "energy_meV_per_magnetic_atom": 0}, {"order": "spins opposed in 1/4 of the Ag–Ag pairs at 4.06 Å and half at 5.68 Å", "energy_meV_per_magnetic_atom": 5.4}, {"order": "spins opposed in half of the Ag–Ag pairs at 4.06 Å and none at 5.68 Å", "energy_meV_per_magnetic_atom": 10.5}, {"order": "spins opposed in half of the Ag–Ag pairs at 4.06 Å and all at 5.68 Å", "energy_meV_per_magnetic_atom": 11.1}]}, "ground_state": {"method": "r²SCAN", "program": "dft", "energy_above_hull_meV_per_atom": 56}, "notes_on_the_results": {"notes": ["By their coarse meshes of k-points, the list's energies can be several meV off.", "The runs in the list of orders had another structure, spin state or filling of the orbitals than the ground state, so their energies don't measure the coupling of its spins.", "The polarisation is averaged over about 0.1 eV, and is negative since it favours the minority spin.", "The crystal's relaxation began in space group I-4m2 with 12 atoms in the primitive cell, and didn't keep that symmetry.", "This is the lowest state found from 13 collinear starts. The list's distances and energies, per Ag, are from rougher runs with fewer k-points, on the structure to which parallel spins first relaxed. With the two compared states relaxed and with the full k-points, the best other state of short period (spins opposed in all of the pairs at 5.68 Å) lies 17.2 meV per Ag higher. An order that turns over less often, as with two layers up and two down, or unevenly, as with one spin in four, lies closer to parallel spins, at +7.9 meV per Ag with the full k-points, but isn't counted as the best other state. At least one more order whose period is longer than the shortest in its direction lies closer too, and isn't counted either. The list leaves out further states, from +11.7 up.", "Parallel spins gain 184 meV per Ag on leaving the crystal's symmetry, under which the electrons share a degenerate level's orbitals equally. That comes from filling some of those orbitals rather than others, together with the distortion, and mostly from the filling if the atoms hardly move.", "The ground state's Fermi level lies about 0.2 eV above a gap of about 0.3 eV, with 2 electrons between them for every 24 atoms, and about 0.1 eV below a gap of about 3.6 eV, with 2 holes between them for every 24 atoms. It is a half-metal, with its gap in the majority spin."]}}